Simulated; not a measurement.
{"formula": "Ti2NbBi", "space_group": "P4/mmm", "property": "relaxed structure and formation energy", "method": {"name": "r²SCAN", "program": "dft", "known_error": "On compounds other than oxides and halides in our tests, it missed measured formation enthalpies by 0.06 eV per atom and volumes by 1.6% on average. Its competing phases and elements may have used any of our builds. Put on one zero, their energies agreed within 0.13 meV per atom in nine of ten, but about one magnetic run in fifty ended in another state."}, "notes": ["A learned potential took the relaxation's first steps, and DFT finished it. No distortion of lower symmetry was looked for, except any that an order of spins or orbitals brings, so the crystal may be unstable against one.", "The values with spin–orbit coupling rest on a further run, with no atom moved. All the others leave it out. In our tests on four compounds of Pb, formation energies lay 0.12 eV per atom below measured enthalpies on average without the coupling, and 0.03 below with it.", "The hull is built from a list of measured and predicted phases of these elements, in the same method. Most of those were relaxed by a learned potential and then loosely by DFT, which in a few left the potential's cell as it was.", "In our tests the cohesive energies of 22 transition metals missed by 0.4 eV per atom on average, and a compound carries its elements' errors in proportion.", "Without spin–orbit coupling, which lowers free atoms of Tl, Pb, Bi and Po, the cohesive energy is too high.", "The states at the Fermi level are averaged over about 0.1 eV.", "The formation energy is relative to ω-Ti (lower in r²SCAN than its usual form), bcc Nb and rhombohedral Bi.", "Our list of phases has no other structure of this formula, so none was compared.", "This is the lowest state found from eight collinear starts."], "values": {"formation_energy_eV_per_atom": -0.167, "energy_above_hull_meV_per_atom": 19, "cohesive_energy_eV_per_atom": 4.69, "band_gap_eV": 0.0, "states_at_fermi_level_per_eV_per_atom": 0.74, "unenhanced_sommerfeld_coefficient_mJ_per_K2_per_mol_of_atoms": 1.75, "density_g_per_cm3": 8.72, "volume_Å3_per_atom": 18.94, "magnetic_order": "none", "formation_energy_with_spin_orbit_eV_per_atom": -0.141, "band_gap_with_spin_orbit_eV": 0.0, "states_at_fermi_level_with_spin_orbit_per_eV_per_atom": 0.75, "dimensions_of_bonding": 3, "is_polar": false, "nearest_neighbours_Å": {"Ti–Ti": 2.85, "Ti–Nb": 2.87, "Ti–Bi": 2.98}, "neighbours": {"Ti": "2 Ti at 2.85 and 3.25 Å, 4 Nb at 2.87 Å and 4 Bi at 2.98 Å", "Nb": "8 Ti at 2.87 Å, 2 Bi at 3.05 Å and 4 Nb at 3.52 Å", "Bi": "8 Ti at 2.98 Å, 2 Nb at 3.05 Å and 4 Bi at 3.52 Å"}, "lowest_mixture_of_other_formulas": [{"formula": "Ti2Bi", "space_group": "I4/mmm", "share_of_atoms": 0.75, "formation_energy_eV_per_atom": -0.248, "structure_is_from": "the Materials Project"}, {"formula": "Nb", "share_of_atoms": 0.25}], "energy_above_that_mixture_meV_per_atom": 19}, "structure": {"cell": {"a": 3.524, "c": 6.101}, "sites": [["Ti", "2g", 0, 0, 0.2335], ["Nb", "1c", 0.5, 0.5, 0], ["Bi", "1d", 0.5, 0.5, 0.5]], "relaxed_in": "r²SCAN", "before_relaxation": {"source": "a calculated one from the Open Quantum Materials Database", "space_group": "P4/mmm", "cell": {"a": 3.522, "c": 6.127}, "sites": [["Ti", "2g", 0, 0, 0.2306], ["Nb", "1c", 0.5, 0.5, 0], ["Bi", "1d", 0.5, 0.5, 0.5]]}}, "notes_on_the_results": {"notes": ["The relaxed crystal is itself among the listed phases, one from OQMD."]}, "run_times": {"relaxation_and_ground_state": ["The learned potential PET-MAD, first guess at the structure, which DFT may not use (4 atoms): 10 s on 4 vCPUs (AMD EPYC).", "r²SCAN single point, 11 runs: from 4 s (4 atoms, 392 k-points, light settings) to 17 s (4 atoms, 392 k-points, spin-polarised, light settings) on 4 vCPUs, summing to 1.8 min.", "r²SCAN relaxation, 4 runs (4 atoms): from 12 s (486 k-points, 5 steps) to 66 s (2,744 k-points, spin-polarised, 5 steps) on 4 vCPUs (Intel Xeon), summing to 2.7 min.", "r²SCAN relaxation, 2 runs (4 atoms, 2,744 k-points, spin-polarised, 5 steps): 15 to 28 s each on 16 vCPUs (AMD EPYC).", "r²SCAN single point with band energies (4 atoms, 576 k-points, bands at 270 k-points): 4 s on 16 vCPUs (AMD EPYC).", "r²SCAN single point with density of states (4 atoms, 2,000 k-points): 7 s on 4 vCPUs (AMD EPYC 9R45).", "r²SCAN+SOC single point with density of states (4 atoms, 2,000 k-points): 26 s on 4 vCPUs (AMD EPYC 9R45).", "Together these used 33 vCPU-minutes."]}}